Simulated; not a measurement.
{"formula": "NaYTe4O10", "space_group": "P4_2/nbc", "property": "the band gap in LAK, TASK, mTASK or HLE17, semilocal stand-ins for a hybrid", "method": {"name": "a meta-GGA made for gaps, starting from the crystal as relaxed in r²SCAN", "program": "VASP 6.6.1", "settings": {"functional": "mTASK"}, "run_in": "mTASK", "in_general": "Each meta-GGA is self-consistent on the ground state's structure and magnetic order, without spin–orbit coupling. Against measured gaps, our mean signed errors for s–p semiconductors and for insulators over 4.5 eV were: TASK +0.1 and −0.5 eV, mTASK +0.4 and +0.5, LAK −0.2 and −2.4, HLE17 −0.3 and −1.7, and r²SCAN −0.6 and −2.5. All were low for oxides with empty d shells, and TASK averaged −0.7 in oxides and fluorides. VASP gives the levels, and our own scripts find the band edges. Any check in GPAW calls Libxc through a wrapper of our own for LAK and HLE17, and makes some of its PAW files afresh."}, "values": {"band_gap_in_mTASK_in_eV": 4.66, "excess_of_the_least_direct_gap_over_the_band_gap_in_mTASK_in_eV": 0.02}, "structure": {"origin_choice": 2, "cell": {"a": 8.987, "c": 13.429}, "sites": [["Na", "4c", 0.25, 0.25, 0.25], ["Y", "4a", 0.25, 0.25, 0], ["Te", "16k", 0.0343, 0.5574, 0.1208], ["O", "8j", 0.5473, 0.5473, 0.25], ["O", "16k", 0.0299, 0.1245, 0.9477], ["O", "16k", 0.0936, 0.1695, 0.3716]], "relaxed_in": "r²SCAN", "starting_structure": "a measured one from the Crystallography Open Database"}, "notes_on_the_results": {"notes": ["Band gap in mTASK, by VASP, on the structure that r²SCAN gave: 4.66 eV, indirect, from a point near k = (0, 0, 0.39) to Γ. At their nearest, the two edges' k-points lie 0.18 Å⁻¹ apart. The least direct gap is 4.68 eV, at Γ. Here k is in the reciprocal axes of the conventional cell.", "Band gap in r²SCAN itself, by our DFT code in the ground state: 3.74 eV, direct, at Γ."]}, "run_times": {"this_calculation": ["VASP, mTASK ground state and band-edge search (64 atoms, 8 k-points): 1.7 h on 16 vCPUs (AMD EPYC)."]}}